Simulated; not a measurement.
{"formula": "Zr6Ti4Al3Sb3", "space_group": "P-62m", "property": "Mössbauer parameters", "of": {"nucleus": "121Sb"}, "method": {"name": "r²SCAN", "program": "dft", "known_error": "In our tests its isomer shifts missed 16 measured ones by 0.5 mm/s on average, and its quadrupole couplings missed 83 measured ones of various elements, three of them Sb's, by 10% in the median."}, "notes": ["The parameters are for atoms at rest. Velocities are for the γ ray of 37.13 keV. The coupling is eQVzz, for the ground level's tabulated quadrupole moment Q of −543 mb (Stone, IAEA, INDC(NDS)-0833, 2021).", "The hyperfine field rests on the calculated magnetic order, leaves out its orbital and dipolar parts, and isn't given as a value. At Sb in Pd₂MnSb it was 15% too large (Phys. Rev. C 13, OSTI 7362589).", "The isomer shift is against InSb, from the density at the nucleus by a straight line that is fitted to the measured shifts of 16 sites. In our tests that line put InSb itself at +0.47 mm/s, and not at zero. How well it ranks similar crystals hasn't been tested.", "Spin–orbit coupling is left out, which can move the gradients at and beside Sb. In our tests it moved some heavy elements' by next to nothing, and Bi's in Bi₂Se₃ by over half.", "The gradients are those of the magnetic state, whose order, uneven filling of the orbitals or slight distortion can give a site a gradient or an asymmetry that the structure's symmetry forbids."], "caution": "The crystal's structure or ground state is in some doubt; see the notes after the results.", "structure": {"cell": {"a": 8.17, "c": 5.502}, "sites": [["Zr", "3f", 0.2474, 0, 0], ["Zr", "3g", 0.7607, 0, 0.5], ["Ti", "4h", "1/3", "2/3", 0.238], ["Al", "3f", 0.6035, 0, 0], ["Sb", "3g", 0.4063, 0, 0.5]], "relaxed_in": "r²SCAN", "starting_structure": "a calculated one, made by putting other elements into a structure from the Materials Project or the Crystallography Open Database and relaxing it with the learned potential PET-OMat"}, "values": {"sites": {"Sb": {"isomer_shift_mm_per_s": 2.3, "quadrupole_coupling_mm_per_s": -4.46, "Vzz_1e21_V_per_m2": 10.2, "asymmetry": 0.06, "Vzz_axis": "along c", "contact_hyperfine_field_T": null}}}, "ground_state": {"method": "r²SCAN", "program": "dft", "energy_above_hull_meV_per_atom": 0, "magnetic_order": "antiferromagnetic"}, "notes_on_the_results": {"notes": ["At Sb the calculation gives a contact hyperfine field of zero.", "By Löwdin's projections, Sb's valence shell holds 1.44 s and 3.71 p electrons, of which the p orbital along the axis of Vzz holds 1.18 electrons, and the two across it 1.27 each on average. These counts move charge from anions to cations, so they compare only between sites with like neighbours, and to about 0.03 electron. In our tests an imbalance of under 0.2 electron followed the gradient poorly. In a few test crystals an s electron was worth about −19 mm/s of shift, and a p electron +1.", "The remaining notes are on the crystal's structure and ground state.", "Only some starts reach its moments, and DFT often gives such a metal moments that the real one lacks, so this one's may not be real."]}, "run_times": {"this_property": ["r²SCAN single point with electric field gradients, 2 runs (32 atoms, spin-polarised): 97 s (100 k-points) and 2.9 min (245 k-points) on 16 vCPUs (AMD EPYC).", "r²SCAN single point (32 atoms, 180 k-points, spin-polarised): 3.1 min on 16 vCPUs (AMD EPYC).", "Together these used 2.0 vCPU-hours."]}}